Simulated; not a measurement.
{"formula": "CaNiNpO6", "space_group": "C2/c", "property": "Bader charges", "method": {"name": "r²SCAN+U (U = 2.4 eV on Ni and 1 eV on Np), with Bader's analysis of the density", "program": "our DFT code", "known_error": "In our tests on over 100 crystals, our DFT code's and VASP's mean charges of an element differed by 0.01 e in the median, and by about 0.3 e at most, in perchlorates, where our DFT code's match a calculation with all the electrons."}, "notes": ["A Bader charge is not an oxidation state: in a salt it's usually smaller, and in an alloy it also counts how the atoms share the space.", "Our own script averages the atoms' charges, and gives any maximum of the density on a bond between two like atoms of a non-metal or metalloid to those atoms.", "The values leave out spin–orbit coupling.", "The remaining notes are on the crystal's structure and ground state.", "In our tests on oxides, the gap in r²SCAN with a U missed measured ones by 0.5 eV on average, and was about as often too wide as too narrow.", "With spin–orbit coupling a gap in r²SCAN+U is usually too narrow, so it needn't be nearer the real one than the gap without.", "r²SCAN+U can choose the wrong magnetic order, or give one to a crystal that really has none."], "caution": "The crystal's structure or ground state is in some doubt; see the notes after the results.", "values": {"mean_charges_e": {"Ca": 1.67, "Ni": 1.46, "Np": 2.93, "O": -1.01}, "mean_basin_volumes_Å3": {"Ca": 12.2, "Ni": 7.7, "Np": 13.2, "O": 14.2}}, "structure": {"cell": {"a": 5.329, "b": 8.784, "c": 10.132, "beta": 91.93}, "sites": [["Ca", "4a", 0, 0, 0], ["Ni", "4e", 0, 0.3247, 0.25], ["Np", "4e", 0, 0.6617, 0.25], ["O", "8f", 0.1337, 0.4856, 0.3575], ["O", "8f", 0.1692, 0.1762, 0.3523], ["O", "8f", 0.1695, 0.1864, 0.8615]], "relaxed_in": "r²SCAN+U (U = 2.4 eV on Ni and 1 eV on Np)", "starting_structure": "a calculated one from the Alexandria database"}, "ground_state": {"method": "r²SCAN+U", "program": "our DFT code", "energy_above_hull_meV_per_atom": 136, "magnetic_order": "antiferromagnetic"}, "notes_on_the_results": {"notes": ["The remaining notes are on the crystal's structure and ground state.", "The crystal's relaxation began in space group P-31c with 18 atoms in the primitive cell, and didn't keep that symmetry.", "Against the structure on which the magnetic orders were first compared, the lowest one's relaxation strains the crystal by up to 3.4% and shifts atoms by up to 0.11 Å.", "The ground state's band edges weren't searched for again with spin–orbit coupling, so its gap with that may be too wide."]}, "run_times": {"this_property": ["Our DFT code, r²SCAN+U single point with Bader charges (36 atoms, 96 k-points, spin-polarised): 1.8 min on 16 vCPUs (Intel Xeon)."]}}